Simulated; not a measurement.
{"formula": "Ag5CuS3", "space_group": "C2/m", "property": "band gap", "method": {"name": "HSE06, without phonons or spin–orbit coupling, but for the values that name the coupling", "program": "dft", "known_error": "In our tests on 80 compounds of Cu or Ag, HSE06 missed the measured gap by 0.35 eV on average, and was usually too narrow."}, "notes": ["The change that spin–orbit coupling makes to the gap is from HSE06 made self-consistent with it.", "Coordinates of k are in the reciprocal axes of the conventional cell.", "The remaining notes are on the crystal's structure and ground state.", "r²SCAN puts Cu's and Ag's filled d levels too high, so such a compound's gap is typically 0.6 to 1.1 eV too narrow, and can close."], "structure": {"cell": {"a": 10.852, "b": 7.957, "c": 8.437, "beta": 100.43}, "sites": [["Ag", "4g", 0, 0.315, 0], ["Ag", "4i", 0.2758, 0, 0.0948], ["Ag", "4i", 0.4876, 0, 0.6749], ["Ag", "8j", 0.1449, 0.2072, 0.6821], ["Cu", "4i", 0.0721, 0, 0.2649], ["S", "2a", 0, 0, 0], ["S", "2c", 0, 0, 0.5], ["S", "4i", 0.2927, 0, 0.3884], ["S", "4i", 0.3129, 0, 0.8228]], "relaxed_in": "r²SCAN", "starting_structure": "a calculated one from the Alexandria database"}, "values": {"band_gap_eV": 0.6, "gap_type": "indirect", "valence_top_at": "zone-boundary point k = (1, 0, 0)", "conduction_bottom_at": "Γ", "least_direct_gap_eV": 0.72, "least_direct_gap_at": "Γ", "band_gap_with_spin_orbit_eV": 0.59, "least_direct_gap_with_spin_orbit_eV": 0.71}, "ground_state": {"method": "r²SCAN", "program": "dft", "energy_above_hull_meV_per_atom": 82, "band_gap_eV": 0.0, "magnetic_order": "none"}, "notes_on_the_results": {"notes": ["The structure was relaxed as a metal's, since r²SCAN leaves it no gap."]}, "run_times": {"this_property": ["HSE06 single point with band energies, 6 runs (18 atoms): from 25 s (16 k-points, bands at 5 k-points) to 44 s (48 k-points, bands at 5 k-points) on 16 vCPUs (AMD EPYC), summing to 3.5 min.", "HSE06 single point, 3 runs (18 atoms): from 18 s (16 k-points) to 35 s (48 k-points) on 16 vCPUs (AMD EPYC), summing to 81 s.", "r²SCAN+SOC single point with band energies (18 atoms, 72 k-points, with a search for the band edges over many further k-points): 38 s on 16 vCPUs (AMD EPYC).", "HSE06+SOC single point with band energies, 2 runs (18 atoms, 30 k-points): 9.1 min (bands at 1 k-point) and 11 min (bands at 5 k-points) on 8 vCPUs.", "Together these used 4.1 vCPU-hours."]}}